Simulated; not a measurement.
{"formula": "MnCr3(PO4)6", "space_group": "P1", "property": "magnetic ground state among collinear orders", "method": {"name": "r²SCAN+U (U = 1.7 eV on Mn and 1 eV on Cr)", "program": "dft", "known_error": "On oxides and halides with a U in our tests, it told rightly whether a magnet has a net moment or is an antiferromagnet in 158 of 184, missed measured ordered moments by 0.3 μB on average, and gave an order to 10 of 11 that really have none. Its competing phases and elements may have used one too. Put on one zero, their energies agreed within 0.13 meV per atom in nine of ten, but about one magnetic run in fifty ended in another state."}, "notes": ["The moments are spins alone, and a site's is that within a sphere whose radius is about 0.4 of its atom's shortest bond.", "A label such as Cr1 counts that element's sites, in the structure's order.", "In our tests on oxides, the gap in r²SCAN with a U missed measured ones by 0.5 eV on average, and was about as often too wide as too narrow.", "With a U, an order of the d orbitals can distort a crystal far more than it really does."], "caution": "Some of these results are doubtful; see the notes after them.", "structure": {"cell": {"a": 8.146, "b": 8.161, "c": 8.529, "alpha": 118.24, "beta": 90.29, "gamma": 119.82}, "sites": [["Mn", "1a", 0, 0, 0], ["Cr", "1a", 0.2133, 0.4328, 0.6466], ["Cr", "1a", 0.4924, 0.9855, 0.4815], ["Cr", "1a", 0.7077, 0.4198, 0.1285], ["P", "1a", 0.105, 0.4874, 0.306], ["P", "1a", 0.3211, 0.2076, 0.8128], ["P", "1a", 0.3801, 0.2056, 0.3112], ["P", "1a", 0.6044, 0.9268, 0.8165], ["P", "1a", 0.82, 0.9284, 0.3096], ["P", "1a", 0.8859, 0.4938, 0.8172], ["O", "1a", 0.0919, 0.5456, 0.7903], ["O", "1a", 0.1298, 0.3134, 0.1479], ["O", "1a", 0.1634, 0.5175, 0.4926], ["O", "1a", 0.1742, 0.0368, 0.8545], ["O", "1a", 0.1802, 0.0166, 0.1541], ["O", "1a", 0.245, 0.3375, 0.7961], ["O", "1a", 0.2507, 0.7111, 0.3258], ["O", "1a", 0.3452, 0.076, 0.625], ["O", "1a", 0.3487, 0.3335, 0.4964], ["O", "1a", 0.4584, 0.7028, 0.7982], ["O", "1a", 0.4613, 0.0825, 0.3359], ["O", "1a", 0.5283, 0.3888, 0.9639], ["O", "1a", 0.5308, 0.3776, 0.2732], ["O", "1a", 0.5421, 0.8995, 0.6291], ["O", "1a", 0.5789, 0.1007, 0.9711], ["O", "1a", 0.6123, 0.8701, 0.3248], ["O", "1a", 0.7291, 0.2756, 0.6353], ["O", "1a", 0.8147, 0.9829, 0.8449], ["O", "1a", 0.8318, 0.9621, 0.1467], ["O", "1a", 0.8346, 0.7364, 0.2773], ["O", "1a", 0.8682, 0.6812, 0.8431], ["O", "1a", 0.8827, 0.4647, 0.9804], ["O", "1a", 0.8918, 0.4261, 0.2678], ["O", "1a", 0.9768, 0.1424, 0.4951]], "relaxed_in": "r²SCAN+U (U = 1.7 eV on Mn and 1 eV on Cr)", "starting_structure": "a calculated one from the Alexandria database"}, "values": {"magnetic_order": "ferromagnetic", "kind_of_order_is_decided_in_this_method": true, "net_moment_μB_per_formula_unit": 7.0, "magnetisation_T": 0.2, "site_moments_μB": {"Mn": 2.61, "Cr1": 1.3, "Cr2": 1.4, "Cr3": 1.73, "O8": -0.07, "O14": -0.11, "O17": -0.06, "O16": -0.09, "O11": -0.07, "O7": -0.05, "O5": -0.03, "O2": -0.03, "O23": -0.06, "O20": -0.04, "O3": -0.06, "O24": -0.05, "O9": -0.07, "O10": -0.06, "O1": -0.12, "O6": -0.03, "O22": -0.04, "O12": -0.06, "O15": -0.05}, "list_of_orders": [{"order": "parallel spins", "energy_meV_per_magnetic_atom": 0}, {"order": "Cr opposed to Mn (spins opposed in all of the Cr1–Mn pairs at 4.61 Å, none of the Cr2–Cr3 pairs at 4.62 Å, all of the Cr3–Mn pairs at 4.79 Å and all at 4.82 Å)", "energy_meV_per_magnetic_atom": 7.7}, {"order": "spins opposed in none of the Cr1–Mn pairs at 4.61 Å, none of the Cr2–Cr3 pairs at 4.62 Å, all of the Cr3–Mn pairs at 4.79 Å and none at 4.82 Å", "energy_meV_per_magnetic_atom": 15.8}]}, "ground_state": {"method": "r²SCAN+U", "program": "dft", "energy_above_hull_meV_per_atom": 73}, "notes_on_the_results": {"notes": ["By their coarse meshes of k-points, the list's energies can be several meV off.", "The crystal's relaxation began in space group R3 with 34 atoms in the primitive cell, and didn't keep that symmetry.", "This is the lowest state found from 52 collinear starts. The list's distances and energies, per Mn or Cr atom, are from rougher runs with fewer k-points, on one structure close to the final one. With the two compared states relaxed and with the full k-points, the best other state (spins opposed in none of the Cr1–Mn pairs at 4.61 Å, none of Cr2–Cr3 at 4.62 Å, all of Cr3–Mn at 4.79 Å and none at 4.82 Å) lies 14.0 meV per Mn or Cr atom higher. The list leaves out further states, from +18.1 up.", "The starting structure's symmetry leaves electrons in a partly filled degenerate level, so strains that split it were tried too, and led to this state.", "Parallel spins gain 12.6 meV per Mn or Cr atom on leaving the crystal's symmetry, under which the electrons share a degenerate level's orbitals equally. That comes from filling some of those orbitals rather than others, together with the distortion, and mostly from the filling if the atoms hardly move.", "The electrons with a U may settle in several states, and this is the lowest that a search found in this cell. The orbitals with a U have less symmetry than the starting structure, and the atoms were free to follow."]}}